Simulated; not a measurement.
{"formula": "NiPdB", "space_group": "Fdd2", "property": "Bader charges", "method": {"name": "r²SCAN, with Bader's analysis of the density", "program": "our DFT code", "known_error": "In our tests on over 100 crystals, our DFT code's and VASP's mean charges of an element differed by 0.01 e in the median, and by about 0.3 e at most, in perchlorates, where our DFT code's match a calculation with all the electrons."}, "notes": ["A Bader charge is not an oxidation state: in a salt it's usually smaller, and in an alloy it also counts how the atoms share the space.", "Our own script averages the atoms' charges, and gives any maximum of the density on a bond between two like atoms of a non-metal or metalloid to those atoms.", "Electrons between the atoms, as in an electride, count as an atom's unless the density has a maximum there."], "structure": {"cell": {"a": 8.468, "b": 9.696, "c": 6.308}, "sites": [["Ni", "16b", 0.0197, 0.1258, 0], ["Pd", "16b", 0.0797, 0.1253, 0.5769], ["B", "16b", 0.0596, 0.2307, 0.2739]], "relaxed_in": "r²SCAN", "starting_structure": "a calculated one from the Alexandria database"}, "values": {"mean_charges_e": {"Ni": 0.15, "Pd": -0.08, "B": -0.07}, "mean_basin_volumes_Å3": {"Ni": 10.3, "Pd": 14.7, "B": 7.4}}, "ground_state": {"method": "r²SCAN", "program": "our DFT code", "energy_above_hull_meV_per_atom": 67, "magnetic_order": "none"}, "run_times": {"this_property": ["Our DFT code, r²SCAN single point with Bader charges (12 atoms, 720 k-points): 22 s on 16 vCPUs (AMD EPYC)."]}}